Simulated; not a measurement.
{"formula": "Y3AgIn", "space_group": "Cmcm", "property": "plasma frequency and Fermi velocity", "method": {"name": "r²SCAN", "program": "The DFT code and BoltzTraP2 26.3.1", "known_error": "In our tests on 28 metals, its plasma frequencies missed the measured ones by 13% in the median and were mostly too high, most of all in the magnets Fe and FeSn, at 1.7 and 2.6 times the measured."}, "notes": ["BoltzTraP2 interpolated the bands from 510 irreducible k-points. The sums over the Fermi surface are at 300 K, without spin–orbit coupling. The plasma frequency is Drude's, unscreened. All electrons are taken to have one mean free path λ, which isn't calculated. Correlations that make electrons heavier are left out.", "These are the figures of the magnetic order that is given, and can change much with that order.", "The remaining notes are on the crystal's structure and ground state.", "r²SCAN can give a metal moments that are too large, or that the real one lacks, and can choose the wrong order."], "caution": "The crystal's structure or ground state is in some doubt; see the notes after the results.", "structure": {"cell": {"a": 5.309, "b": 19.225, "c": 5.304}, "sites": [["Y", "4c", 0, 0.061, 0.25], ["Y", "4c", 0, 0.2492, 0.25], ["Y", "4c", 0, 0.437, 0.25], ["Ag", "4c", 0, 0.6505, 0.25], ["In", "4c", 0, 0.8461, 0.25]], "relaxed_in": "r²SCAN", "starting_structure": "a calculated one from the Alexandria database"}, "values": {"plasma_frequency_eV": 2.13, "rms_fermi_velocity_1e5_m_per_s": 2.81, "resistivity_times_mean_free_path_1e-16_ohm_m2": 34.1, "lowest_plasma_frequency_eV": 0.85, "highest_plasma_frequency_eV": 2.56, "resistivity_times_mean_free_path_along_best_axis_1e-16_ohm_m2": 23.9, "resistivity_times_mean_free_path_along_worst_axis_1e-16_ohm_m2": 166}, "ground_state": {"method": "r²SCAN", "program": "dft", "energy_above_hull_meV_per_atom": 42, "magnetic_order": "antiferromagnetic", "kind_of_order_is_decided_in_this_method": false}, "notes_on_the_results": {"notes": ["The plasma frequency is 2.56 eV along a, 2.50 along c and 0.85 along b, with a root mean square of 2.13. On their own k-mesh, these sums have 0.59 states per eV and atom at the Fermi level.", "The resistivity times λ is 23.9 × 10⁻¹⁶ Ω m² along a, 25.0 along c and 166 along b, with a harmonic mean of 34.1.", "The remaining notes are on the crystal's structure and ground state.", "The magnetic order is undecided, since the lowest states are too close to rank with confidence."]}, "run_times": {"this_property": ["r²SCAN single point with band energies, 7 runs (20 atoms, 168 k-points, spin-polarised): from 40 s (bands at 36 k-points) to 3.3 min (bands at 320 k-points) on 16 vCPUs (AMD EPYC), summing to 15 min.", "BoltzTraP2, band interpolation and Boltzmann transport, 4 runs (20 atoms): from 4 s (20 bands, 36 irreducible k-points) to 8 s (22 bands, 510 irreducible k-points) on 4 vCPUs (AMD EPYC), summing to 23 s.", "Together these used 4.0 vCPU-hours."]}}